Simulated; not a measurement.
{"formula": "Y2CoNi", "space_group": "P2_1/m", "property": "altermagnetism and spin splitting", "method": {"name": "r²SCAN", "program": "dft", "known_error": "Its classing of a given order agreed with a second analysis for all 137 antiferromagnets in our tests, so it is as sure as the calculated order and structure."}, "notes": ["The remaining notes are on the crystal's structure and ground state.", "r²SCAN puts the magnetic metals Cr, Fe and Co too low in energy beside many of their compounds, so one that has been made can seem unstable, most of all where that element is among its competing phases.", "A non-collinear magnetic order, of which none was calculated, may be lower.", "r²SCAN can give a metal moments that are too large, or that the real one lacks, and can choose the wrong order."], "structure": {"cell": {"a": 5.769, "b": 3.822, "c": 7.902, "beta": 110.36}, "sites": [["Y", "2e", 0.2147, 0.25, 0.4294], ["Y", "2e", 0.2178, 0.25, 0.9285], ["Co", "2e", 0.6293, 0.25, 0.2812], ["Ni", "2e", 0.6272, 0.25, 0.7836]], "relaxed_in": "r²SCAN", "starting_structure": "a calculated one from the Alexandria database"}, "values": {"is_altermagnet": false, "largest_spin_moment_within_a_sphere_μB": 1.35}, "ground_state": {"method": "r²SCAN", "program": "dft", "energy_above_hull_meV_per_atom": 51, "magnetic_order": "antiferromagnetic"}, "notes_on_the_results": {"notes": ["In the calculated order, spins are parallel out to 3.82 Å, and opposed in all of the Co–Co pairs at 4.58 Å and in all at 4.63 Å. The real crystal's pattern can be another.", "It isn't an altermagnet, since an inversion takes one spin's atoms to the other's, which makes the two spins' bands the same at every k-point. None of the orders that were searched is one."]}}